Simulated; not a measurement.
{"step": "TiCpCl2* + AlH(CH3)2Cl* → TiHCpCl2* + Al(CH3)2Cl*", "abbreviations": {"Cp": "cyclopentadienyl, C5H5"}, "face": "γ-TiAl(110)", "about": "Part of a network of reactions for the thermal atomic layer deposition of TiAl on itself. The slab was cut from the crystal at rev-vdW-DF2's lattice (a = 2.808, c = 4.064 Å), and is 8.4 Å thick, with its lowest 57% of atoms held and Al outermost. Its indices are those of the usual four-atom cell, whose a is √2 times that one. In rev-vdW-DF2 it had the lowest surface energy, by only 1 to 3%, of 8 endings of 5 low-index faces that aren't polar, each in its smallest cell, at chemical potentials midway between those of the film's equilibria with its two neighbouring solids. In rev-vdW-DF2's tests of this slab with Cl, CO and an adatom, a finer k-mesh than the energies' moved an energy of adsorption by up to 0.02 eV (1.3%), a wider cell (where the site was the same) by 0.02 eV (1.4%), and more held layers by 0.09 eV (6.0%), where the percentages are of those energies' mean size. The film is taken to be this form of the crystal, though it may grow in another, or be amorphous. The clean slab has no moment in rev-vdW-DF2, but r²SCAN+rVV10 has a magnetic state that is 5 meV an atom lower, which isn't used.", "method": "Plane-wave PAW DFT in our DFT code. rev-vdW-DF2 made the structures and vibrations, from starts that learned potentials proposed, and r²SCAN+rVV10, optB88-vdW and RPBE are single points on those structures. optB88-vdW is close kin to rev-vdW-DF2, so their agreement shows little, and RPBE has no dispersion, so it binds large fragments too weakly. A star marks what is adsorbed. Each fragment is alone in its cell on a clean face, where a film that grows is crowded and rough. Energies are electronic, with no zero-point energy unless they say so. The slab is Al48Ti36, with its lowest 48 atoms held, in a cell of 1.37 nm² by 27.5 Å, with a dipole correction. Its k-mesh is 2×2 shifted for structures and 3×3 for energies, which are extrapolated from a Gaussian smearing of 0.2 eV. Each energy had a search for lower electronic states. rev-vdW-DF2's also tested for a magnet, and the other methods have spin only where it found one. Reactants and products are each at their lowest found, and apart, from runs that aren't among those timed here. For a metal complex that any cycle doses, a whole silane, H2, O2, O3 and N2O, that is only among the forms in which it lands from the gas.", "search": "The learned potential PET-MAD began 36 scans and 80 guesses with the bonds half made, and refined the lowest.", "known_errors": ["Against 9 binding energies of H, O and small molecules on Ru, Rh and Ir, derived from measurements, the mean absolute error was 0.33 eV (29% of the mean size) in rev-vdW-DF2, 0.49 (43%) in r²SCAN+rVV10, 0.33 (29%) in optB88-vdW and 0.29 (25%) in RPBE. In rev-vdW-DF2, all of them were too strong. RPBE's error is mostly that of NH₃ and two alkanes, which it binds too weakly or not at all. In rev-vdW-DF2, 7 differences between them of over 0.2 eV (0.61 on average) were 25% off, and 100% had the right sign. So rev-vdW-DF2 missed our pass mark (0.2 eV and 25%, with differences under 50% off and 85% right in sign). Trends between faces are barely tested. No measured case had a halogen, a precursor or a large ligand, or was on Mo or a compound.", "In all 26 whole reactions that were checked against tabulated enthalpies (of metal halides, carbonyls and RuO₄), all four methods put the way from the gaseous precursor to the film too far uphill, by a mean 1.6 to 1.9 eV a molecule (47% to 57% of the mean size). Their spread doesn't show this error, and how it's shared among the steps is unknown.", "A random 162 steps were searched again on PET-MAD alone, about three times as hard and from another seed. In rev-vdW-DF2 its top was over 0.1 eV lower (about 14% of a typical barrier) in 24, and that much higher in 11. Only 10 of the lower ones were converged saddles that lead to the products, and those were at most 0.5 eV lower.", "As a test of the program alone, VASP made r²SCAN+rVV10 single points on the same structures for 1099 steps of smaller fragments without spin. Its barriers differed from our DFT code's by a mean 0.004 eV (0.6% of their mean size), and by at most 0.03."], "outcome": "Its barrier is unknown, which doesn't show that the step is slow. The search with the potential found no path from these reactants to these products.", "reaction_energy_eV": {"rev-vdW-DF2": -0.22, "r²SCAN+rVV10": -0.19, "optB88-vdW": -0.26, "RPBE": -0.29, "range": "0.10 eV, 42% of their mean size (0.07 eV without RPBE)", "signs": "agree"}, "doubts": ["Some of these results are doubtful; see the notes after them."], "notes_on_the_results": {"doubts": ["TiCpCl2* has a moment, but r²SCAN+rVV10 would make the whole slab a magnet. So that method ran without spin, and its energy includes rev-vdW-DF2's change with spin, of -0.02 eV.", "TiCpCl2* has a moment in RPBE that differs from rev-vdW-DF2's by over 2 μB, so that energy may include the slab's own magnetism.", "AlH(CH3)2Cl* is 0.19 eV higher in rev-vdW-DF2 in the lowest pose found with no bond past the usual limit.", "TiHCpCl2* has a moment, but r²SCAN+rVV10 would make the whole slab a magnet. So that method ran without spin, and its energy includes rev-vdW-DF2's change with spin, of -0.06 eV.", "TiHCpCl2* has a moment in RPBE that differs from rev-vdW-DF2's by over 2 μB, so that energy may include the slab's own magnetism."]}, "run_times": ["a search for a fragment's poses with the learned potential PET-MAD (125 atoms): 1,309 s on 16 vCPUs (AMD EPYC).", "a search for a step's saddles with the learned potential PET-MAD (136 atoms): 5,071 s on 16 vCPUs (Intel Xeon)."]}